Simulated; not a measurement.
{"formula": "Y3Cu4Zn4", "space_group": "Immm", "property": "plasma frequency and Fermi velocity", "method": {"name": "r²SCAN", "program": "The DFT code and BoltzTraP2 26.3.1", "known_error": "In our tests on 28 metals, its plasma frequencies missed the measured ones by 13% in the median and were mostly too high, most of all in the magnets Fe and FeSn, at 1.7 and 2.6 times the measured."}, "notes": ["BoltzTraP2 interpolated the bands from 454 irreducible k-points. The sums over the Fermi surface are at 300 K, without spin–orbit coupling. The plasma frequency is Drude's, unscreened. All electrons are taken to have one mean free path λ, which isn't calculated. Correlations that make electrons heavier are left out."], "structure": {"cell": {"a": 4.054, "b": 6.997, "c": 13.712}, "sites": [["Y", "2a", 0, 0, 0], ["Y", "4j", 0.5, 0, 0.3722], ["Cu", "4h", 0, 0.1803, 0.5], ["Cu", "4i", 0, 0, 0.2183], ["Zn", "8l", 0, 0.3113, 0.3296]], "relaxed_in": "r²SCAN", "starting_structure": "a calculated one from the Alexandria database"}, "values": {"plasma_frequency_eV": 4.12, "rms_fermi_velocity_1e5_m_per_s": 3.96, "resistivity_times_mean_free_path_1e-16_ohm_m2": 12.7, "lowest_plasma_frequency_eV": 3.56, "highest_plasma_frequency_eV": 4.89, "resistivity_times_mean_free_path_along_best_axis_1e-16_ohm_m2": 9.07, "resistivity_times_mean_free_path_along_worst_axis_1e-16_ohm_m2": 17.4}, "ground_state": {"method": "r²SCAN", "program": "dft", "energy_above_hull_meV_per_atom": 50, "magnetic_order": "none"}, "notes_on_the_results": {"notes": ["The plasma frequency is 4.89 eV along a, 3.77 along c and 3.56 along b, with a root mean square of 4.12. On their own k-mesh, these sums have 0.73 states per eV and atom at the Fermi level.", "The resistivity times λ is 9.07 × 10⁻¹⁶ Ω m² along a, 14.4 along c and 17.4 along b, with a harmonic mean of 12.7."]}, "run_times": {"this_property": ["r²SCAN single point with band energies, 5 runs (11 atoms, 240 k-points): from 14 s (bands at 77 k-points) to 31 s (bands at 320 k-points) on 16 vCPUs (Intel Xeon), summing to 1.7 min.", "BoltzTraP2, band interpolation and Boltzmann transport, 3 runs (11 atoms, 8 bands): from 4 s (77 irreducible k-points) to 6 s (454 irreducible k-points) on 4 vCPUs (AMD EPYC), summing to 14 s.", "Together these used 29 vCPU-minutes."]}}